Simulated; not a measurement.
{"formula": "CdBe2Se3", "space_group": "Fdd2", "property": "point defect", "of": {"defect": "interstitial H"}, "method": {"name": "r²SCAN supercell at one k-point, searched from several starting structures in PBEsol, corrected for its size, and set against HSE06's band edges", "program": "VASP 6.6.1, with our DFT code for the band edges and the permittivity, and pydefect 0.10.1 for the correction", "known_error": "Hydrogen's levels were 0.07 eV from measured ones on average in eight semiconductors, though in wide gaps it came out deep where a shallow state is also seen; formation energies were 0.5 eV off for Schottky and Frenkel pairs, nearly all in halides, and a like calculation of neutral oxygen vacancies was 0.8 eV off."}, "notes": ["Charges from +1 to −1 were calculated, in a supercell of 72 atoms whose images lie 10.8 Å apart. There, at one mean-value k-point, away from Γ, VASP relaxed eleven defect structures with PBEsol, and then, with r²SCAN, the best at each charge that the defect held. A relaxation stops, often at its first step in the second functional, once it is predicted to gain under 4 meV more in the first or 8 meV in the second, and that gain is counted. One that runs out of steps may have up to 50 meV left. The size correction (after Kumagai and Oba) uses a static permittivity of 8.8 to 9.3 by axis.", "H₂ is taken as no richer than at 1000 K and 1 bar, and all else is at 0 K.", "Only its likeliest places were calculated, so a lower one may have been missed. Only the nearest neighbours are listed, so longer bonds may be left out. HSE06 often makes so wide a gap too narrow, by a few tenths of an eV or, in the widest, by over 2 eV, so levels may lie further from one edge or both than is given, and one just inside the true gap may be missed. The edges' error also passes into the formation energies of charged states, and of those with a shallow or localised carrier.", "The remaining notes are on the crystal's structure and ground state.", "The gap in r²SCAN is typically 20 to 30% too narrow, by our tests."], "caution": "Some of these results are doubtful; see the notes after them.", "structure": {"cell": {"a": 7.817, "b": 23.376, "c": 10.769}, "sites": [["Cd", "16b", 0.0056, 0.172, 0], ["Be", "8a", 0, 0, 0.0007], ["Be", "8a", 0, 0, 0.4989], ["Be", "16b", 0.0016, 0.1649, 0.4972], ["Se", "16b", 0.0033, 0.2635, 0.1389], ["Se", "16b", 0.0268, 0.4243, 0.6218], ["Se", "16b", 0.0283, 0.082, 0.6102]], "relaxed_in": "r²SCAN", "starting_structure": "a calculated one from the Alexandria database"}, "values": {"host_band_gap_eV": 3.34, "stable_charges": [1, -1], "transition_levels": [{"charges": "+1/-1", "above_valence_band_eV": 1.5, "below_conduction_band_eV": 1.85}], "formation_energy_with_fermi_level_at_valence_band_top_eV": {"+1": 0.83, "-1": 3.82}, "formation_energy_with_fermi_level_in_mid_gap_eV": 2.15, "growth_for_these_energies": {"favours_the_defect": "most", "chemical_potentials_from_elements_at_0_K_eV": {"H": -0.71}, "in_equilibrium_with": ["H₂ gas at 1000 K and 1 bar"]}}, "ground_state": {"method": "r²SCAN", "program": "our DFT code", "energy_above_hull_meV_per_atom": 52, "magnetic_order": "none"}, "notes_on_the_results": {"notes": ["Aligned by the mean electrostatic potential, HSE06's valence-band top lies 0.31 eV below r²SCAN's, and its conduction-band bottom 0.11 eV above r²SCAN's, whose gap is 2.92 eV with the supercell's settings. Unless it is said below, a deep level stays put while those edges move, so its depth changes by that edge's shift.", "The level (+1/−1) takes more than one electron at once (negative U), and there the charge 0 lies 0.76 eV higher with its hole self-trapped (and its self-interaction taken out).", "At a charge of +1, it has 1 Se at 1.50 Å. At a charge of −1, it has 2 Be at 1.44 Å, and 2 Be atoms have moved 0.8 to 0.9 Å towards it.", "These further numbers aren't settled. The distortion that traps the hole costs 0.46 eV, so that its light would peak at 2.14 eV.", "With the Fermi level at the valence-band top, the formation energy is 3.08 eV at a charge of 0. By these runs that charge is never stable."]}, "run_times": {"this_property": ["Our DFT code, r²SCAN single point (24 atoms, 25 k-points): 26 s on 4 vCPUs (AMD EPYC).", "Our DFT code, HSE06 single point with band energies (24 atoms, 25 k-points, bands at 2 k-points): 4.1 min on 16 vCPUs (AMD EPYC).", "Our DFT code, r²SCAN single point with band energies (24 atoms, 48 k-points, bands at 4 k-points): 36 s on 4 vCPUs (AMD EPYC).", "Our DFT code, r²SCAN DFPT Γ-point phonons, permittivity and Born charges with their ground state (24 atoms, 32 k-points, further k-points of its own for the field's response): 3.4 min on 16 vCPUs (AMD EPYC).", "pydefect, finite-size charge corrections, 18 runs: 2 to 3 s each on 4 vCPUs, summing to 50 s.", "Its runs, timed or not, include those on the perfect crystal, and any on an element, but not those behind its hull of competing phases."]}}